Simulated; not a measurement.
{"formula": "In2O3", "space_group": "Ia-3", "property": "point defect", "of": {"defect": "Ca on In's site", "site": ["In", "24d", 0.2839, 0, 0.25]}, "method": {"name": "r²SCAN supercell at one k-point, searched from several starting structures in PBEsol, corrected for its size, and set against HSE06's band edges, with the energies of the states that are stable or nearly so from a larger supercell of 160 atoms", "program": "VASP 6.6.1, with our DFT code for the band edges and the permittivity, and pydefect 0.10.1 for the correction", "known_error": "Twenty-four acceptors' levels were 0.26 eV from measured ones on average, and mostly too deep; formation energies were 0.5 eV off for Schottky and Frenkel pairs, nearly all in halides, and a like calculation of neutral oxygen vacancies was 0.8 eV off; those tests had no larger supercell, with which 21 acceptors' error fell from 0.22 to 0.16 eV."}, "notes": ["O₂ is taken as no richer than at 1000 K and 1 bar, and all else is at 0 K.", "The remaining notes are on the crystal's structure and ground state.", "The gap of an oxide of Zn, Cd, In or tetravalent Sn in r²SCAN is often half the real one."], "caution": "Some of these results are doubtful; see the notes after them.", "structure": {"cell": {"a": 10.158}, "sites": [["In", "8a", 0, 0, 0], ["In", "24d", 0.2839, 0, 0.25], ["O", "48e", 0.0954, 0.1402, 0.6321]], "relaxed_in": "r²SCAN", "starting_structure": "a measured one from the Crystallography Open Database"}, "values": {"host_band_gap_eV": 2.6, "stable_charges": [-1], "further_charges_may_be_stable": true, "transition_levels": [], "formation_energy_with_fermi_level_at_valence_band_top_eV": {"-1": 2.94}, "formation_energy_with_fermi_level_in_mid_gap_eV": 1.64, "growth_for_these_energies": {"favours_the_defect": "most", "chemical_potentials_from_elements_at_0_K_eV": {"Ca": -5.5, "In": -2.98}, "in_equilibrium_with": ["O₂ gas at 1000 K and 1 bar", "solid CaIn₂O₄ (structure by analogy)"]}}, "ground_state": {"method": "r²SCAN", "program": "our DFT code", "energy_above_hull_meV_per_atom": 0, "magnetic_order": "none"}, "notes_on_the_results": {"notes": ["Charges from +1 to −1 were calculated, in a supercell of 80 atoms whose images lie 10.2 Å apart. There, at one mean-value k-point, away from Γ, VASP relaxed 39 defect structures with PBEsol, and then, with r²SCAN, the best at each charge that the defect held. A relaxation stops, often at its first step in the second functional, once it is predicted to gain under 4 meV more in the first or 8 meV in the second, and that gain is counted. One that runs out of steps may have up to 50 meV left. The size correction (after Kumagai and Oba) uses a static permittivity of 10.5. Each of two sites of In had its own search through the charges. The numbers here are for the site In2, on which the defect costs least in r²SCAN, to within 0.05 eV, at a charge of 0.", "Aligned by the mean electrostatic potential, HSE06's valence-band top lies 0.72 eV below r²SCAN's, and its conduction-band bottom 0.21 eV above r²SCAN's, whose gap is 1.66 eV with the supercell's settings. Unless it is said below, a deep level stays put while those edges move, so its depth changes by that edge's shift.", "With r²SCAN, VASP also relaxed the states that are stable or nearly so in a larger supercell, of 160 atoms whose images lie 14.4 Å apart, and corrected them likewise. That changed their energies by −0.02 eV at +1, 0.00 eV at 0, +0.05 eV at 0 with the hole trapped and −0.01 eV at −1. The results include those changes, while the structures, the relaxation that follows a capture and any other state's energy are the first cell's. Counting from the valence-band top, the first cell alone gave (+1/0) at 0.81 eV; (0/−1) at 0.94 eV. Not all of that is settled.", "At a charge of −1, it has 6 O at 2.24 to 2.36 Å, where In had 6 O at 2.14 to 2.23 Å. At a charge of +1, it has 6 O at 2.25 to 2.27 Å, where In had 6 O at 2.14 to 2.23 Å, and 2 O atoms have moved 0.8 Å off their sites, and two O have formed a bond of 1.52 Å.", "The following capture's numbers are only for information, and aren't settled, since the energy of one of its two charges isn't. At a charge of 0 the defect can capture an electron from the conduction-band bottom, which frees 1.72 eV. The atoms then move, by 2.5 amu^½ Å in mass-weighted distance, and give 0.95 eV to phonons, so the emission peaks at 0.76 eV. Of that relaxation, 0.25 eV is the correction for the cell's size, mostly for the ions' polarisation beyond it. The motion and its forces are only those within the cell. By the forces that set off that motion, the phonons' mean energy is 48 meV, and so the Huang–Rhys factor is 20. That makes the band 0.50 eV wide at half its height in the cold, and 0.59 eV at 300 K. The two states' parabolas cross 0.15 eV up, which is the classical barrier to capture without light. Any error in HSE06's gap passes into these energies. This capture is at the level (0/−1), 0.88 eV above the valence-band top and 1.72 eV below the conduction-band bottom. That isn't among the levels above, since the state at a charge of 0 misses being stable by 0.00 eV where it comes nearest. In that state the hole traps itself. 64% of its orbital is on one O, with 18% on another O nearby. The first O's 3 bonds to In, of 2.11 to 2.17 Å, lengthen by between 0.06 and 0.13 Å, and its bond to Ca, of 2.36 Å, lengthens by 0.19 Å.", "The levels on the other site are only for information, and are from r²SCAN's energies in the first supercell, counted from HSE06's valence-band top. On In1 it costs 0.02 eV less in mid-gap, and has (+1/0) unsettled at 0.04 eV; (0/−1) at 0.91 eV.", "At a charge of +1, but for the move of the valence-band top to HSE06's, holes are bound hardly more deeply than in the perfect crystal, if at all, and may lie on the host. So that charge isn't counted. Whether a charge more positive than −1 is stable isn't known, since that turns on an energy that this method can't give.", "These numbers aren't settled, and are only for information. With the Fermi level at the valence-band top, the formation energy came out at 1.18 eV at a charge of +1 and 2.06 eV at 0. Counted from the valence-band top, the runs put the level (+1/−1) at 0.88 eV.", "This Ca has no valence electron left to give once the defect's charge is −1, so at +1 the further holes are on the host's atoms. Only the nearest neighbours are listed, so longer bonds may be left out. An element's sites are numbered in the order in which the structure lists them. HSE06 often makes so wide a gap too narrow, by a few tenths of an eV or, in the widest, by over 2 eV, so levels may lie further from one edge or both than is given, and one just inside the true gap may be missed. The edges' error also passes into the formation energies of charged states, and of those with a shallow or localised carrier.", "This defect has settled charges or levels only in r²SCAN, so no other functional confirms them.", "Across a series of dopants on In's site in this crystal, r²SCAN and HSE06 mostly agree on the trend of the levels that both give as values. Among 13 dopants, 40 pairs of those levels have the same charges and lie at least 5% of the gap apart in some functional, and both put 38 of these pairs in the same order. That leaves out any level that one of them doesn't settle, on which they may agree less. On whether a dopant can turn positive, negative, both or neither anywhere in the gap, they agree for 12 of the 14 whose stable charges both give. DD-RSH-CAM has too few of those levels to be compared."]}, "run_times": {"this_property": ["Our DFT code, r²SCAN single point (40 atoms, 3×3×3 k-mesh): 7 s on 4 vCPUs (AMD EPYC).", "Our DFT code, HSE06 single point with band energies (40 atoms, 3×3×3 k-mesh, bands at 4 k-points): 1.7 min on 32 vCPUs (AMD EPYC).", "Our DFT code, r²SCAN single point with band energies (40 atoms, 32 k-points, bands at 4 k-points): 18 s on 4 vCPUs (AMD EPYC).", "Our DFT code, r²SCAN DFPT Γ-point phonons, permittivity and Born charges with their ground state (40 atoms, 3×3×3 k-mesh, further k-points of its own for the field's response): 2.6 min on 16 vCPUs (AMD EPYC).", "pydefect, finite-size charge corrections, 53 runs: 2 to 6 s each on 4 vCPUs, summing to 2.4 min.", "Its runs, timed or not, include those on the perfect crystal, and any on an element, but not those behind its hull of competing phases."]}}